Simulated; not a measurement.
{"series": "N2H4* + Cl* → NH2NH* + HCl* on Rh(111)", "what_changes": "the layer that covers the face", "about": "These values are gathered from the members' own records, and the series may have further members that aren't given here. A pair of members is compared in the methods that have both. The methods disagree on it if two put it in opposite orders, each by more than any stated margin, and it's otherwise too close to tell if one is within that margin. Signs are counted likewise. A percentage is null where the mean size is within the margin. Agreement between methods doesn't show that they're right.", "quantities": [{"quantity": "the top above the reactants, in eV", "methods_and_checks": ["Plane-wave PAW DFT. rev-vdW-DF2 made the structures and vibrations, from starts that learned potentials proposed, and r²SCAN+rVV10, optB88-vdW and RPBE are single points on those structures. optB88-vdW is close kin to rev-vdW-DF2, so their agreement shows little. RPBE has no dispersion, so it binds large fragments too weakly, to the slab and to each other. A star marks what is adsorbed. Energies are electronic, with no zero-point energy unless they say so. PET-MAD ran with D3 dispersion. A covered cell keeps its whole layer, and no barrier to getting through that is counted. Against 15 barriers of small molecules on Ru, Rh, Ir and NiAl, derived from measurements (three are those of functionals that match molecular beams, one of them RPBE), the mean absolute error was 0.41 eV (46% of the mean size) in rev-vdW-DF2, 0.50 (55%) in r²SCAN+rVV10, 0.35 (39%) in optB88-vdW and 0.16 (18%) in RPBE. On average rev-vdW-DF2 put the 7 from the gas 0.56 eV (77%) too low, the 5 splittings on the surface 0.29 eV (31%) too low and the 3 recombinations 0.28 eV (22%) too high. In rev-vdW-DF2, 29 differences between them of over 0.2 eV (0.87 on average) were 58% off, and 86% had the right sign. So rev-vdW-DF2 missed our pass mark (0.2 eV and 25%, with differences under 50% off and 85% right in sign). RPBE met it. Trends between faces are barely tested. No measured case had a halogen, a precursor or a large ligand, or was on Mo or a silicide. That check is of clean faces. Among spectators only two values were checked, water's binding among O on Ru and CO's barrier to burning among O on Rh (with 0.44 of a layer, against the measured 0.5), and the mean absolute error was 0.18 eV (20% of the mean size) in rev-vdW-DF2, 0.33 (37%) in r²SCAN+rVV10, 0.18 (21%) in optB88-vdW and 0.27 (30%) in RPBE. These are too few for a pass."], "members": [{"member": "none", "rev-vdW-DF2": 1.49, "r²SCAN+rVV10": 1.63, "optB88-vdW": 1.42, "RPBE": 1.22}, {"member": "Cl*, 4 in the cell, or 4.0 a nm²", "note": "Its own record lists doubts.", "rev-vdW-DF2": 1.31, "r²SCAN+rVV10": 1.42, "optB88-vdW": 1.26, "RPBE": 1.17}, {"member": "Cl*, 6 in the cell, or 6.0 a nm²", "rev-vdW-DF2": 1.49, "r²SCAN+rVV10": 1.63, "optB88-vdW": 1.48, "RPBE": 1.49}], "agreement": {"margin": 0.05, "all methods but RPBE": {"on_each_member's_sign": {"agree": 3, "disagree": 0}, "on_each_pair's_order": {"agree": 2, "disagree": 0, "too_close_to_tell": 1}}, "all methods": {"on_each_member's_sign": {"agree": 3, "disagree": 0}, "on_each_pair's_order": {"agree": 1, "disagree": 0, "too_close_to_tell": 2}}, "r²SCAN+rVV10 against rev-vdW-DF2": {"on_each_member's_sign": {"agree": 3, "disagree": 0}, "on_each_pair's_order": {"agree": 2, "disagree": 0, "too_close_to_tell": 1}, "mean_difference": 0.13, "mean_absolute_difference_as_percent_of_the_mean_size": 9.1, "mean_absolute_difference_in_changes_between_members_as_percent_of_their_mean_size": 16.7}, "optB88-vdW against rev-vdW-DF2": {"on_each_member's_sign": {"agree": 3, "disagree": 0}, "on_each_pair's_order": {"agree": 2, "disagree": 0, "too_close_to_tell": 1}, "mean_difference": -0.0433, "mean_absolute_difference_as_percent_of_the_mean_size": 3.0, "mean_absolute_difference_in_changes_between_members_as_percent_of_their_mean_size": 33.3}, "RPBE against rev-vdW-DF2": {"on_each_member's_sign": {"agree": 3, "disagree": 0}, "on_each_pair's_order": {"agree": 1, "disagree": 0, "too_close_to_tell": 2}, "mean_difference": -0.137, "mean_absolute_difference_as_percent_of_the_mean_size": 9.6, "mean_absolute_difference_in_changes_between_members_as_percent_of_their_mean_size": 150.0}}}]}